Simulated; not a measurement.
{"formula": "Sr2Pd4Ga3Sb", "space_group": "P-4m2", "property": "orbital make-up of the electronic states", "method": {"name": "r²SCAN, with Löwdin's projections of the states", "program": "our DFT code", "known_error": "In our tests on 61 crystals, our DFT code and VASP agreed within 0.05 eV on a centre and 1 point on a share nine times in ten, but another choice of orbitals often changes a share by 10 to 60% of itself, and typically moves a centre by 0.1 eV, or by 0.3 for an early metal's d and 0.7 for a metal's p."}, "notes": ["Our DFT code projects the states on free atoms' orbitals, made orthogonal by Löwdin's method, and our own script averages over energy, so counts and shares are approximate.", "A shell's centre is the mean energy of the middle 80% of its filled states, over all its element's atoms, and its marks are the means around their 10% and 90% points. Its count includes its share of the bonds, so a formally empty shell has one too.", "Energies are from the Fermi level, and states are counted down to −12 eV, or −17 for Ga 4s, Ga 4p, Sb 5s and Sb 5p. A shell may have gaps between its marks, so its centre is a mean and needn't be a level. Weight in a distant band can pull a mark far out, and the centre too.", "Densities of states are of both spins, and are converged to about 5%, except beside narrow peaks and in dips. Those at the Fermi level are averaged over about 0.1 eV, so beside a steep edge they take in its tail.", "The rest of the states lies in shells that aren't named, such as most elements' outer s, or in no orbital, as between the atoms. Most metals' empty p shells aren't projected on, so their neighbours' counts and shares take in part of that weight.", "The empty d shell of Sr is projected on for the shares, and not for the counts.", "The d shell of Sr is wide enough to take in part of the neighbours' states, so its weight at the Fermi level can be too high.", "These states are calculated without spin–orbit coupling, which would split Sb 5p."], "values": {"filled_shells": {"Pd 4d": {"electrons_per_atom": 9.4, "centre_eV": -3.33, "lower_mark_eV": -4.7, "upper_mark_eV": -2.1}, "Ga 4s": {"electrons_per_atom": 1.4, "centre_eV": -6.37, "lower_mark_eV": -7.9, "upper_mark_eV": -1.5}, "Ga 4p": {"electrons_per_atom": 2.2, "centre_eV": -2.68, "lower_mark_eV": -5.4, "upper_mark_eV": -0.4}, "Sb 5s": {"electrons_per_atom": 1.6, "centre_eV": -9.78, "lower_mark_eV": -11.0, "upper_mark_eV": -3.2}, "Sb 5p": {"electrons_per_atom": 3.6, "centre_eV": -3.39, "lower_mark_eV": -6.3, "upper_mark_eV": -0.6}}, "states_at_the_fermi_level_per_eV_per_atom": 0.37, "mean_states_per_eV_per_atom_in_ranges_from_the_fermi_level": {"−1.5 to 0 eV": 0.43, "−0.3 to 0 eV": 0.42, "0 to 0.3 eV": 0.4, "0 to 1.5 eV": 0.42}, "shares_at_the_fermi_level_percent": {"Ga 4p": 36, "Pd 4d": 22, "Sr 4d": 17, "Sb 5p": 10, "Ga 4s": 6, "Sb 5s": 1, "the rest": 8}, "states_at_the_fermi_level_per_eV_per_atom_of_its_element": {"Sr 4d": 0.31, "Pd 4d": 0.2, "Ga 4s": 0.075, "Ga 4p": 0.45, "Sb 5s": 0.039, "Sb 5p": 0.35}}, "structure": {"cell": {"a": 4.502, "c": 10.253}, "sites": [["Sr", "2g", 0, 0.5, 0.2419], ["Pd", "1a", 0, 0, 0], ["Pd", "1b", 0.5, 0.5, 0], ["Pd", "2g", 0, 0.5, 0.6386], ["Ga", "1c", 0.5, 0.5, 0.5], ["Ga", "2g", 0, 0.5, 0.8853], ["Sb", "1d", 0, 0, 0.5]], "relaxed_in": "r²SCAN", "starting_structure": "a calculated one from the Alexandria database"}, "ground_state": {"method": "r²SCAN", "program": "our DFT code", "energy_above_hull_meV_per_atom": 99, "magnetic_order": "none"}, "notes_on_the_results": {"notes": ["Within 1.5 eV of the Fermi level the density of states, per eV and atom and averaged over about 0.1 eV, is highest (0.58) at −0.85 eV. Within 1.5 eV of the Fermi level it is lowest (0.27) at −1.35 eV."]}, "run_times": {"this_property": ["Our DFT code, r²SCAN single point with density of states, 2 runs (10 atoms, 256 k-points, 1,575-point k-mesh for the density of states): 35 to 38 s each on 16 vCPUs (AMD EPYC).", "Of these, the runs added for the analysis of the shells (methods run: r²SCAN) used 10 vCPU-minutes.", "Of these, the runs added for the analysis of the Fermi level (methods run: r²SCAN) used 9.3 vCPU-minutes.", "A calculation may also rest on runs that weren't added for it."]}}